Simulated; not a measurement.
{"formula": "Na6Si3OS8", "space_group": "P2_1/c", "property": "relaxed structure and ground state", "method": {"name": "B3LYP", "program": "dft", "in_general": "The crystal is relaxed with density functional theory in a plane-wave PAW code, using B3LYP, a hybrid functional that was fitted to molecules, with a fifth of exact exchange, with spin. DFT starts from a learned potential's guess (PET-MAD or PET-OMat) where that lies near the starting structure, and from the starting structure too where the guess goes far. A few collinear magnetic orders are tried wherever a moment survives, and the relaxation keeps the starting symmetry unless such an order lowers it. All this is at 0 K, for perfectly ordered crystals, without zero-point energy, spin–orbit coupling, a Hubbard U or long-range dispersion forces. Here r²SCAN relaxes each crystal first and searches its magnetic orders. B3LYP then relaxes it again on a coarser k-mesh, and its energy is corrected to the usual mesh by the change that r²SCAN shows between the two. In HSE06, where we tested it, that leaves an error of about 2 meV per atom in an insulator, and up to 20 in a metal. Where both functionals give a crystal no moments and a gap of over 0.15 eV, and r²SCAN shows that the coarser mesh displaces its structure, that is corrected in the same way."}, "values": {"volume_Å3_per_atom": 23.31, "density_g_per_cm3": 1.96, "formation_energy_eV_per_atom": -1.374, "band_gap_eV": 4.71, "least_direct_gap_eV": 4.82, "magnetic_order": "none"}, "structure": {"cell": {"a": 6.917, "b": 14.534, "c": 17.823, "beta": 110.53}, "sites": [["Na", "4e", 0.0143, 0.0794, 0.0799], ["Na", "4e", 0.077, 0.6578, 0.8697], ["Na", "4e", 0.0897, 0.1807, 0.3136], ["Na", "4e", 0.2623, 0.0627, 0.5206], ["Na", "4e", 0.3521, 0.4938, 0.2925], ["Na", "4e", 0.464, 0.1796, 0.9851], ["Si", "4e", 0.1763, 0.6514, 0.6493], ["Si", "4e", 0.2976, 0.6408, 0.1236], ["Si", "4e", 0.5044, 0.2305, 0.1801], ["O", "4e", 0.1822, 0.7382, 0.1284], ["S", "4e", 0.0884, 0.5358, 0.1251], ["S", "4e", 0.1171, 0.127, 0.8464], ["S", "4e", 0.2323, 0.2476, 0.0816], ["S", "4e", 0.2465, 0.6704, 0.3442], ["S", "4e", 0.2768, 0.5663, 0.5755], ["S", "4e", 0.4285, 0.1405, 0.2651], ["S", "4e", 0.4053, 0.6323, 0.0282], ["S", "4e", 0.4085, 0.6331, 0.7705]], "relaxed_in": "B3LYP", "starting_structure": "a measured one from the Crystallography Open Database", "before_relaxation": {"space_group": "P2_1/c", "cell": {"a": 6.801, "b": 14.341, "c": 17.514, "beta": 112.29}, "sites": [["Na", "4e", 0.0116, 0.0765, 0.0881], ["Na", "4e", 0.0699, 0.6512, 0.8616], ["Na", "4e", 0.1075, 0.186, 0.327], ["Na", "4e", 0.2742, 0.0625, 0.5278], ["Na", "4e", 0.3455, 0.5009, 0.2918], ["Na", "4e", 0.4573, 0.1704, 0.9873], ["Si", "4e", 0.1939, 0.6462, 0.6509], ["Si", "4e", 0.3045, 0.6436, 0.1243], ["Si", "4e", 0.4916, 0.2331, 0.1772], ["O", "4e", 0.186, 0.7423, 0.1277], ["S", "4e", 0.0889, 0.539, 0.1229], ["S", "4e", 0.0972, 0.1156, 0.8424], ["S", "4e", 0.2138, 0.2475, 0.0738], ["S", "4e", 0.2456, 0.6774, 0.3407], ["S", "4e", 0.2883, 0.5613, 0.5746], ["S", "4e", 0.4139, 0.1415, 0.2609], ["S", "4e", 0.4199, 0.6358, 0.0308], ["S", "4e", 0.4365, 0.6293, 0.7738]]}}, "measured": ["The calculation began from the structure of COD 7044187 (Wu et al., Dalton Trans., 2017, doi:10.1039/C7DT03125D)."], "notes_on_the_results": {"notes": ["Relaxed Na₆Si₃OS₈: space group P2_1/c, 72 atoms in the primitive cell, 23.31 Å³ per atom, 1.96 g/cm³", "Neighbours: Na1 has 5 S (4 at 2.80 to 2.92 and 1 at 3.52 Å) [1 more S at 3.64 Å]. Na2 has 5 S at 2.86 to 3.37 Å [1 more S at 3.63 Å]. Na3 has 1 O at 2.58 Å and 4 S (1 at 2.83, 2 at 2.85 and 1 at 2.96 Å). Na4 and Na6 have 5 S at 2.88 to 3.00 Å [NaS₅ square pyramid]. Na5 has 6 S at 2.78 to 3.00 Å [NaS₆ octahedron, angles 71 to 105°]. Si1 and Si2 have 1 O at 1.64 to 1.65 Å and 3 S at 2.09 to 2.21 Å [SiOS₃ tetrahedron, angles 104 to 118°]. Si3 has 4 S at 2.09 to 2.20 Å [SiS₄ tetrahedron, angles 106 to 116°]. O has 2 Si at 1.64 and 1.65 Å (154° apart) and 1 Na at 2.58 Å. S1 and S4 have 1 Si at 2.11 Å and 5 Na at 2.85 to 3.05 Å. S2 has 1 Si at 2.09 Å and 4 Na (3 at 2.78 to 2.88 and 1 at 3.52 Å). S3, S5 and S7 have 1 Si at 2.09 Å and 4 Na at 2.80 to 3.00 Å. S6 has 2 Si at 2.20 and 2.21 Å (106° apart) and 2 Na at 2.83 and 3.00 Å. S8 has 2 Si at 2.17 and 2.21 Å (107° apart) and 2 Na at 2.95 and 3.37 Å. The shortest Si–Si distance is 3.21 Å, Na–Si 3.26 Å and Na–Na 3.62 Å.", "Formation energy: −1.374 eV per atom, from bcc Na (space group Im-3m), Si (space group Fd-3m), O₂ molecules and orthorhombic S₈ (space group Fddd).", "Magnetism: no moments.", "r²SCAN had relaxed the crystal to 21.90 Å³ per atom.", "Band gap (B3LYP): 4.71 eV, indirect, from the zone-boundary point k = (0.5, 0, 0) to Γ. The least direct gap is 4.82 eV, at Γ. On this structure r²SCAN's gap is 3.87 eV, and its least direct gap is 3.97 eV. Here k is in the reciprocal axes of the conventional cell."]}, "run_times": {"this_calculation": ["The learned potential PET-MAD, first guess at the structure, which DFT may not use (72 atoms): 26 s on 4 vCPUs (AMD EPYC).", "r²SCAN single point, 4 runs (72 atoms): from 28 s (4 k-points) to 55 s (36 k-points) on 16 vCPUs, summing to 3.0 min.", "r²SCAN relaxation (72 atoms, 8 k-points, 6 steps): 41 s on 16 vCPUs (AMD EPYC).", "B3LYP relaxation (72 atoms, 4 k-points, 8 steps): 2.7 min on 32 vCPUs (AMD EPYC).", "r²SCAN single point with band energies, 2 runs (72 atoms, 6 k-points): 55 s (bands at 28 k-points) and 2.7 min (bands at 73 k-points) on 16 vCPUs.", "B3LYP single point with band energies (72 atoms, 4 k-points, bands at 2 k-points): 81 s on 32 vCPUs (AMD EPYC).", "Together these used 4.1 vCPU-hours."]}}